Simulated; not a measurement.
{"formula": "Ag2ZnI4", "space_group": "Pmn2_1", "property": "spin–orbit splittings at the band edges", "method": {"name": "r²SCAN with spin–orbit coupling", "program": "dft", "known_error": "In our tests on 11 semiconductors with no atom heavier than tellurium, r²SCAN's split-off energies were typically 5% under the measured ones (in Carrier and Wei, arXiv:cond-mat/0403409), while its gaps are usually too narrow, and its spin splittings have had only one test against measurement (Sakano et al., arXiv:1205.3005)."}, "notes": ["The bands, and so the gap, were made self-consistent with spin–orbit coupling, with no atom moved.", "The remaining notes are on the crystal's structure and ground state.", "r²SCAN+rVV10 puts Cu's and Ag's filled d levels too high, so such a compound's gap is typically 1 to 2 eV too narrow, and can close.", "With spin–orbit coupling a gap in r²SCAN+rVV10 is usually too narrow, so it needn't be nearer the real one than the gap without."], "caution": "Some of these results are doubtful; see the notes after them.", "structure": {"cell": {"a": 8.817, "b": 7.617, "c": 7.245}, "sites": [["Ag", "4b", 0.2451, 0.1829, 0], ["Zn", "2a", 0, 0.6758, 0.0072], ["I", "2a", 0, 0.3639, 0.1619], ["I", "2a", 0, 0.6407, 0.6486], ["I", "4b", 0.2525, 0.8264, 0.1117]], "relaxed_in": "r²SCAN+rVV10", "starting_structure": "a calculated one from the Materials Project"}, "values": {"r²SCAN_gap_without_the_coupling_eV": 2.58, "r²SCAN_gap_with_the_coupling_eV": 2.35, "valence_top_at": "Γ", "conduction_bottom_at": "Γ", "valence_spin_splitting_meV": 0, "valence_spin_splitting_coefficient_α_eV_Å": 0.15, "conduction_spin_splitting_meV": 0, "conduction_spin_splitting_coefficient_α_eV_Å": "under 0.05"}, "ground_state": {"method": "r²SCAN+rVV10", "program": "dft", "energy_above_hull_meV_per_atom": 7, "magnetic_order": "none"}, "notes_on_the_results": {"notes": ["Without the coupling, the valence edge at Γ has three levels within 108 meV. With it, the second pair of levels there lies 72 meV lower than the first, and the third 477 meV lower. The closest fit to one threefold level has a split-off energy of 434 meV. That doesn't count as a value, since without the coupling another level lies only 220 meV beyond them, and may be among those pairs.", "Without the coupling, the conduction edge isn't a threefold level that lies clear of the other bands, so it gets no split-off energy.", "Spins at the valence edge: the band's two branches lie within 1 meV of each other. Near Γ they part by 2αk, with a linear coefficient α of 0.15 eV Å along [1 0 0] and next to nothing across it. The spins keep mostly to one axis, along [0 1 0]. Their component along it makes up 100% of their squared length, with each direction of k weighted by its splitting squared. Rashba's pattern makes up 56% of the spins' squared length, with the same weights.", "Spins at the conduction edge: the band's two branches lie within 1 meV of each other. Near Γ they have no splitting that is linear in k, or one with a coefficient under 0.05 eV Å. The fit gives about 0.038, which is too small to be resolved here."]}, "run_times": {"this_property": ["r²SCAN single point, 2 runs (14 atoms): 20 s (24 k-points) and 49 s (96 k-points) on 4 vCPUs (AMD EPYC).", "r²SCAN single point with band energies (14 atoms, 24 k-points, bands at 57 k-points): 31 s on 16 vCPUs (AMD EPYC).", "r²SCAN single point with band energies (14 atoms, 24 k-points, bands at 4 k-points): 23 s on 4 vCPUs (AMD EPYC).", "r²SCAN+SOC single point with band energies (14 atoms, 24 k-points, with a search for the band edges over many further k-points): 2.3 min on 16 vCPUs (AMD EPYC).", "Together these used 51 vCPU-minutes."]}}